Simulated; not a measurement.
{"formula": "CaFeIrSi2", "space_group": "I-4m2", "property": "vacancy", "of": {"defect": "Si vacancy", "charge": 0}, "method": {"name": "r²SCAN supercell, relaxed in a fixed cell", "program": "dft", "known_error": "In 25 pure metals the vacancy's energy was 0.3 eV from the measured one on average and up to 1.1 eV off; no alloy or metallic compound was checked, and of magnetic compounds only two oxides, whose O vacancies were 0.3 and 0.9 eV too high."}, "notes": ["It is in an antiferromagnetic supercell of 60 atoms that repeats every 9.9 Å.", "In the compound the chemical potential of Si is at most its element's, and wherever it is lower, the vacancy costs less by as much.", "The values leave out spin–orbit coupling.", "The remaining notes are on the crystal's structure and ground state.", "r²SCAN puts the magnetic metals Cr, Fe and Co too low in energy beside many of their compounds, so one that has been made can seem unstable, most of all where that element is among its competing phases.", "r²SCAN can give a metal moments that are too large, or that the real one lacks, and can choose the wrong order."], "caution": "The crystal's structure or ground state is in some doubt; see the notes after the results.", "values": {"formation_energy_with_its_atom_put_in_its_element_eV": 2.77, "the_same_with_no_atom_moved_eV": 3.18, "element_as": "Si (space group Fd-3m)", "change_of_net_moment_muB": 0.5}, "structure": {"cell": {"a": 4.008, "c": 10.112}, "sites": [["Ca", "2a", 0, 0, 0], ["Fe", "2c", 0, 0.5, 0.25], ["Ir", "2d", 0, 0.5, 0.75], ["Si", "4e", 0, 0, 0.375]], "relaxed_in": "r²SCAN", "starting_structure": "a calculated one, made by putting other elements into a structure from the Materials Project or the Crystallography Open Database and relaxing it with the learned potential PET-OMat"}, "ground_state": {"method": "r²SCAN", "program": "dft", "energy_above_hull_meV_per_atom": 23, "magnetic_order": "antiferromagnetic"}, "notes_on_the_results": {"notes": ["A magnetic order or a slight distortion makes its Si atoms unlike, and this is the cheapest that was calculated.", "Relaxing moves the nearest atoms: 2 Ir by 0.01 Å outwards on average; 2 Fe by 0.24 Å inwards; 1 Si by 0.17 Å outwards. The only distance that shortens by 0.4 Å or more, to under 3.6 Å, is Fe–Fe, from 4.03 to 3.51 Å.", "A learned potential (PET-OMat) gave DFT its first guesses, and found no other low minimum by pushing the atoms around this vacancy. Also relaxed: another Si, 0.02 eV higher (its largest move is Fe's 0.29 Å and its shortest new contact is Fe–Fe at 3.44 Å).", "The remaining notes are on the crystal's structure and ground state.", "In its magnetic order, a distortion strains the crystal by up to 0.6% and shifts atoms by up to 0.02 Å, which is averaged out in the structure that is given."]}, "run_times": {"this_property": ["The learned potential PET-OMat, relaxations of a supercell with a vacancy (59 atoms, 2 defect positions): 41 s on 16 vCPUs (AMD EPYC).", "r²SCAN relaxation in a fixed cell, 3 runs (18 k-points, spin-polarised): from 1.7 min (59 atoms, 6 steps) to 3.2 min (60 atoms, 4 steps) on 16 vCPUs, summing to 7.4 min.", "r²SCAN single point, 5 runs (spin-polarised): from 48 s (59 atoms, 18 k-points) to 7.7 min (59 atoms, 144 k-points) on 16 vCPUs, summing to 15 min.", "r²SCAN single point (10 atoms, 108 k-points, spin-polarised): 34 s on 4 vCPUs (Intel Xeon).", "Together these used 6.1 vCPU-hours.", "Its runs, timed or not, include those on the perfect crystal, but not any shared ones behind its element's energy."]}}